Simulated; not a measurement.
{"property": "cleavage", "host": "Al", "host_structure": "fcc", "plane": "(1 0 0)", "series": ["The cleavage of fcc Al", "The cleavage of fcc crystals on (1 0 0)"], "definition": "The work of separation is the energy to part the crystal at a cut, per unit area, and so is the sum of the two new faces' energies. The rigid one moves the two sides apart with no atom relaxed, and the traction is its slope with the opening. The cut is the one with the lowest relaxed work that was found in the plane's own cell, and the lowest work also counts any wider cell that was searched. Griffith's toughness is the stress intensity at which a sharp mode-I crack on this plane releases the lowest work, by anisotropic elasticity in plane strain. It is given as a range over the directions of the crack's front. It leaves out lattice trapping and plastic flow, so a ductile metal's real toughness is far higher. The z axis is the plane's normal, so a slab's upper face is (1 0 0).", "method": "r²SCAN in VASP 6.6.1 (a patched build), on 8 atoms that are 16.0 Å thick, in a cell of 2.82 × 2.82 Å, with about 12.5 Å of vacuum once they're apart. The learned potential PET-MAD ranked 1 cut of the plane's own cell, and searched the lowest for other forms, in 32 relaxations from shakes and bursts of heat. It searched 2 doubled cells and the 2×2 one likewise, for reconstructions and stepped cuts, in 271 more. r²SCAN then relaxed the starts that are listed, and every value and structure here is DFT's. No atom was added or removed, and a reconstruction of a longer period would be missed. Proposed forms in which a layer peels off, or a whole dense plane of a clean face slides onto other sites, were left out, since in a metastable crystal they begin another phase. The slab's middle, with 2 of its atoms, was held as in the crystal. The rest was relaxed on 256 k-points, and the energy is on 729 k-points, with Methfessel–Paxton smearing of 0.4 eV and, where its faces differ, a dipole correction. A relaxation had that only if the slab has a gap and its two vacuum levels differ by over 1 eV. The closed cell has the same points in the plane, and its cut was opened by lengthening its third vector, with fewer points along that as it opens, which can move the curve's tail by up to 3% of the work. All values are from plane waves to 600 eV and the PAW dataset Al. Stresses were corrected for the basis's Pulay stress. The clean cells were run without spin. PBEsol, RPBE and r²SCAN+rVV10 repeated the key energies, and the traction at r²SCAN's peak, as single points on its structures, strained to their own lattices, but for r²SCAN+rVV10, which is on r²SCAN's. The other functionals had the starting moments of r²SCAN's magnetic states, and tried no others. Bader's charges are from critic2. Neighbours are listed out to 3.44 Å, or to 1.22 times the nearest one's distance if that is more, and gaps are those on the k-mesh. There is no spin–orbit coupling, zero-point motion or temperature.", "known_errors": "The main method missed its check against published measurements, most of them taken from abstracts or at second hand: Griffith's toughness was off by 64% (1.3 MPa√m) at the median of 12 measured planes of metallic crystals, and too low in 9, as plastic flow adds to the real one, and the order was right in 60% of the pairs whose measurements differ by over 30%. The plane of lowest toughness was one that is seen to cleave most readily in 36 of 47 crystals. In a sample of planes, a finer k-mesh or a thicker slab moved the work by under 1%, but by 3% where a face reconstructs deeply. Single points in a second code, our DFT code, on the same structures gave most works within 2%, and all within about 4%. With dispersion a slab still attracts its images: twice the vacuum raised such functionals' works by up to 0.013 J/m², which is 3% of a layered crystal's. A harder search of the wider cells was then added wherever a wider form competes, except in metallic elements, but such a plane may have a still lower one. The traction is that of the cut of the lowest rigid work, and on the learned potential another cut's peak is over 10% lower in 4% of planes.", "rigid_work_of_separation_J_per_m2": {"r2SCAN": 2.18, "PBEsol": 2.19, "RPBE": 1.729, "r2SCAN+rVV10": 2.48}, "relaxed_work_of_separation_J_per_m2": {"r2SCAN": 2.17, "PBEsol": 2.19, "RPBE": 1.728, "r2SCAN+rVV10": 2.48}, "agreement_on_the_lowest_work": "The methods span 0.752 J/m², or 35% of their mean size.", "peak_traction_GPa": {"r2SCAN": 16.0, "PBEsol": 13.8, "RPBE": 12.3, "r2SCAN+rVV10": 16.3}, "agreement_on_the_traction": "The methods span 4 GPa, or 27% of their mean size.", "opening_at_the_peak_r2SCAN_ang": 0.6, "Griffith_toughness_r2SCAN_MPa_sqrt_m": [0.51, 0.52], "stiffness_along_the_normal_r2SCAN_GPa": 144, "cut": {"bonds_broken_in_the_cell": "4 Al–Al of 2.82 Å", "outermost_atoms": "1 Al on both faces", "gap_between_its_atomic_planes_ang": 1.99, "bonds_broken_per_nm2": 50.3, "rigid_work_per_broken_bond_r2SCAN_eV": 0.27}, "perfect_crystal_r2SCAN": {"space_group": "Fm-3m (225)", "conventional_cell_to_which_the_indices_refer": {"a_ang": 3.988}, "atoms": [{"element": "Al", "neighbours_ang": "12 Al at 2.820", "bader_charge_e": 0.0}]}, "rigid_opening_r2SCAN": {"columns": ["opening_ang", "energy_J_per_m2", "traction_GPa"], "rows": ["0 | 0.0 | -0.02", "0.15 | 0.063 | 7.94", "0.3 | 0.222 | 12.9", "0.45 | 0.435 | 15.4", "0.6 | 0.671 | 16.0", "0.8 | 0.982 | 14.3", "1.05 | 1.3 | 11.1", "1.4 | 1.611 | 6.91", "1.9 | 1.862 | 3.64", "2.6 | 2.041 | 1.69", "3.6 | 2.141 | 0.52", "apart | 2.175 | –"]}, "starts_on_the_coarser_mesh_r2SCAN": [{"start": "the rigid cut", "work_J_per_m2": 2.17, "ended": "as the one given"}, {"start": "a shake of the best", "work_J_per_m2": 2.17}], "relaxed_slab_r2SCAN": {"work_function_eV": 4.32, "outermost_atoms_of_either_face": [{"element": "Al", "depth_ang": 0.0, "moved_outwards_ang": 0.01, "moved_sideways_ang": 0.0, "neighbours_ang": "8 Al at 2.823", "bader_charge_e": 0.02}, {"element": "Al", "depth_ang": 2.0, "moved_outwards_ang": 0.0, "moved_sideways_ang": 0.0, "neighbours_ang": "12 Al at 2.823", "bader_charge_e": 0.0}], "structure": {"cell_ang": [[2.82, 0.0, 0.0], [0.0, 2.82, 0.0], [0.0, 0.0, 26.5]], "atoms_ang": ["Al 1.410 1.410 6.240", "Al 2.820 2.820 8.243", "Al 4.230 4.230 10.242", "Al 5.640 5.640 12.232", "Al 7.050 7.050 14.226", "Al 8.460 8.460 16.217", "Al 9.870 9.870 18.215", "Al 11.280 11.280 20.218"]}}, "run_times": ["r²SCAN relaxation of the crystal, in VASP (1 atoms): 97 s on 16 vCPUs (AMD EPYC).", "a search of cuts and their faces on the learned potential PET-MAD (8 atoms): 80 s on 16 vCPUs (Intel Xeon).", "r²SCAN relaxation of a slab, in VASP (8 atoms): 119 s on 16 vCPUs (AMD EPYC).", "r²SCAN relaxation of a slab, from a shake, in VASP (8 atoms): 199 s on 16 vCPUs (AMD EPYC).", "r²SCAN single point of the closed cell, in VASP (8 atoms): 118 s on 16 vCPUs (AMD EPYC).", "r²SCAN single point of a slab, in VASP, 2 runs (8 atoms): 130 to 133 s each on 16 vCPUs (AMD EPYC).", "r²SCAN single point of a partly opened cut, in VASP, 10 runs (8 atoms): 105 to 220 s each on 16 vCPUs (AMD EPYC, Intel Xeon).", "PBEsol relaxation of the crystal, in VASP (1 atoms): 20 s on 16 vCPUs (AMD EPYC).", "PBEsol single point of the closed cell, in VASP (8 atoms): 52 s on 16 vCPUs (AMD EPYC).", "PBEsol single point of a slab, in VASP, 2 runs (8 atoms): 44 to 58 s each on 16 vCPUs (AMD EPYC).", "PBEsol single point of a partly opened cut, in VASP (8 atoms): 61 s on 16 vCPUs (AMD EPYC).", "RPBE relaxation of the crystal, in VASP (1 atoms): 23 s on 16 vCPUs (AMD EPYC).", "RPBE single point of the closed cell, in VASP (8 atoms): 64 s on 16 vCPUs (AMD EPYC).", "RPBE single point of a slab, in VASP, 2 runs (8 atoms): 45 to 48 s each on 16 vCPUs (AMD EPYC).", "RPBE single point of a partly opened cut, in VASP (8 atoms): 69 s on 16 vCPUs (AMD EPYC).", "r²SCAN+rVV10 single point of the closed cell, in VASP (8 atoms): 149 s on 16 vCPUs (AMD EPYC).", "r²SCAN+rVV10 single point of a slab, in VASP, 2 runs (8 atoms): 131 to 166 s each on 16 vCPUs (AMD EPYC).", "r²SCAN+rVV10 single point of a partly opened cut, in VASP (8 atoms): 216 s on 16 vCPUs (AMD EPYC).", "a search of faces in a wider cell on the learned potential PET-MAD, 3 runs (16 to 32 atoms): 109 to 417 s each on 16 vCPUs (AMD EPYC).", "r²SCAN phonons and stiffness of the unstrained crystal, in VASP (32 atoms): 5,259 s on 32 vCPUs (AMD EPYC)."]}